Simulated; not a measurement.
{"formula": "Y6MnAs2", "space_group": "P-62m", "property": "magnetic moments under pressure", "method": {"name": "r²SCAN+rVV10, from cells of slightly less and more volume with the shape and atoms relaxed, at 0 K", "program": "dft", "known_error": "In our tests of r²SCAN on three strongly magnetic metals, the net moment's fall with pressure was within 12% of the measured one in two of them, but three times too small in YFe₂, and in 29 crystals whose d ln m/d ln V was 1 or more, another meta-GGA found no magnetic order in half, and typically differed by a factor of two in the rest."}, "notes": ["The remaining notes are on the crystal's structure and ground state.", "r²SCAN+rVV10 can give a metal moments that are too large, or that the real one lacks, and can choose the wrong order."], "structure": {"cell": {"a": 7.858, "c": 4.291}, "sites": [["Y", "3f", 0.4126, 0, 0], ["Y", "3g", 0.7507, 0, 0.5], ["Mn", "1a", 0, 0, 0], ["As", "2d", "1/3", "2/3", 0.5]], "relaxed_in": "r²SCAN+rVV10", "starting_structure": "a calculated one from the Open Quantum Materials Database"}, "values": {"log_moment_slope_with_log_volume": 0.64, "hydrostatic_bulk_modulus_GPa": 62.6}, "ground_state": {"method": "r²SCAN+rVV10", "program": "dft", "energy_above_hull_meV_per_atom": 53, "magnetic_order": "ferrimagnetic"}, "notes_on_the_results": {"notes": ["With 2% less and more volume (steps of 0.02 in ln V), and the shape and atoms relaxed, in the same magnetic order, the pressure changes by +1.30 and −1.21 GPa, which is a bulk modulus of 62.6 GPa. Each 1% of volume changes a by 0.27% and c by 0.47%.", "The integral of the spin density's size, which is 1.03 μB per atom, changes by −1.30% when squeezed and by +1.24% when stretched, so d ln m/d ln V is 0.64. The net moment changes by −0.002 and +0.002 μB per formula unit."]}, "run_times": {"this_property": ["r²SCAN+rVV10 relaxation in a fixed cell, 5 runs (9 atoms, 588 k-points, spin-polarised): from 20 s (2 steps) to 31 s (3 steps) on 16 vCPUs (AMD EPYC), summing to 2.2 min."]}}